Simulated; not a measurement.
{"formula": "Mg3Cd", "space_group": "P6_3/mmc", "property": "relaxed structure and ground state", "method": {"name": "SCAN", "program": "VASP 6.6.1", "in_general": "The crystal is relaxed with density functional theory in VASP, a plane-wave PAW code, using SCAN, a meta-GGA functional, with spin. DFT starts from a learned potential's guess (PET-MAD or PET-OMat) where that lies near the starting structure, and from the starting structure too where the guess goes far. A few collinear magnetic orders are tried wherever a moment survives, and the relaxation keeps the starting symmetry unless such an order lowers it. All this is at 0 K, for perfectly ordered crystals, without zero-point energy, spin–orbit coupling, a Hubbard U or long-range dispersion forces. VASP gives the energies, forces and stresses, and our own optimiser moves the atoms and the cell, with the stress corrected for the finite cutoff."}, "values": {"volume_Å3_per_atom": 20.97, "density_g_per_cm3": 3.67, "formation_energy_eV_per_atom": -0.131, "band_gap_eV": 0.0, "magnetic_order": "none"}, "structure": {"cell": {"a": 6.21, "c": 5.022}, "sites": [["Mg", "6h", 0.8306, 0.6612, 0.25], ["Cd", "2c", "1/3", "2/3", 0.25]], "relaxed_in": "SCAN", "starting_structure": "a calculated one from the Materials Project", "before_relaxation": {"space_group": "P6_3/mmc", "cell": {"a": 6.3, "c": 4.947}, "sites": [["Mg", "6h", 0.8325, 0.665, 0.25], ["Cd", "2c", "1/3", "2/3", 0.25]]}}, "notes_on_the_results": {"notes": ["Relaxed Mg₃Cd: space group P6_3/mmc, 8 atoms in the primitive cell, 20.97 Å³ per atom, 3.67 g/cm³", "Neighbours: Mg has 8 Mg (2 at 3.05, 4 at 3.10 and 2 at 3.16 Å) and 4 Cd (2 at 3.07 and 2 at 3.11 Å) [anticuboctahedron]. Cd has 12 Mg (6 at 3.07 and 6 at 3.11 Å) [anticuboctahedron].", "Formation energy: −0.131 eV per atom, from hcp Mg (space group P6_3/mmc) and hcp Cd (space group P6_3/mmc).", "Magnetism: no moments survive from a start with parallel spins.", "Band gap (SCAN): none, so it is a metal. The density of states at the Fermi level, averaged over about 0.1 eV, is 0.30 per eV per atom."]}, "run_times": {"this_calculation": ["VASP, SCAN single point, 2 runs (8 atoms): 1.9 min (392 k-points) and 3.9 min (36 k-points, spin-polarised, light settings) on 4 vCPUs (AMD EPYC).", "The learned potential PET-OMat, finite-difference Hessian to precondition DFT's relaxation, 2 runs (8 atoms): 7 to 9 s each on 4 vCPUs (AMD EPYC).", "VASP, SCAN relaxation, 2 runs (8 atoms, 4 steps): 2.8 min (392 k-points) and 3.4 min (150 k-points) on 16 vCPUs (AMD EPYC).", "VASP, SCAN single point with band energies (8 atoms, 392 k-points, bands at 92 k-points): 99 s on 16 vCPUs (Intel Xeon).", "Together these used 2.5 vCPU-hours."]}}